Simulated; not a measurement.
{"material": "Si₀.₁₂₅Ge₀.₈₇₅/Si on Ge(001)", "family": "junctions of silicon, germanium and tin", "design": {"substrate": "Ge", "face": "001", "first": "Si0.125Ge0.875", "second": "Si"}, "junction": "Si₀.₁₂₅Ge₀.₈₇₅/Si on Ge(001)", "substrate": "Ge", "face": "001", "method": "VASP. Each layer is strained to the substrate's lattice and relaxed in r²SCAN+rVV10. Its band edges are HSE06's, plus the shift that spin–orbit coupling gives the valence edge in r²SCAN. A superlattice of the two, relaxed in r²SCAN, lines them up. An alloy's conduction edge is the centre of its lowest unfolded valley. Its valence edge comes from the centre of its cell's three top levels, split again by the standard three-band formula, with its parents' calculated splitting under this strain and the cell's own strength of spin–orbit coupling.", "check_against_measurements": {"summary": "Against 19 measured junctions on (001), the barrier for holes missed by 0.10 eV on average, which passed narrowly. Most were measured by only one laboratory each, 17 have pure silicon as one side, and only three differ in tin, by up to 10%. The four barriers for electrons all join silicon to alloys with at most 35% germanium, so those in germanium-rich or tin alloys are unchecked, as are junctions of germanium with its tin alloys, the (110) face and the gaps.", "properties": {"barrier for holes": {"bar": "met", "least_change_taken_as_resolved": "0.2 eV"}, "barrier for electrons": {"bar": "missed, with only four measured junctions against the six needed, though those were 0.05 eV off on average", "least_change_taken_as_resolved": "0.2 eV"}}}, "limits": "The atoms are at rest and the interfaces abrupt. Each layer is taken as coherent and uniform, whether or not it could be grown so. This method's gaps are mostly too small, by up to about 0.3 eV in cubic III–V compounds, 0.5 in cubic II–VI ones and 0.9 in ZnO, so it can close a narrow gap that is really open. Against the centre of the top levels in cells of 256 atoms, in r²SCAN without spin–orbit coupling, an alloy's valence edge was mostly within 0.04 eV, but up to 0.12 too low in alloys of very unlike anions, whose highest, partly localised level lay up to 0.18 above it. The small cell also mixes the valleys, so the conduction edge can lie 0.3 eV above the cell's lowest level, and is then uncertain by about 0.1.", "definition": "A barrier is the step in energy that a carrier meets in passing from the first layer into the second, as the mean of the superlattice's two interfaces. For electrons it is the second layer's conduction edge less the first's, and for holes the first layer's valence edge less the second's.", "barriers_eV": {"HSE06": {"electrons": -0.789, "holes": 0.378}, "HSE06 with spin–orbit coupling": {"electrons": -0.789, "holes": 0.446}}, "alignment_as_calculated": "of type II, with electrons in the second layer and holes in the first, whose edges lie 0.02 eV apart (within the method's error of touching)", "first_layer": {"material": "Si0.125Ge0.875", "cell": "one special quasirandom structure of 32 atoms", "unstrained_a_by_Vegards_law_A": 5.623, "mean_strain_in_plane_percent": 0.48, "strain_along_growth_axis_percent": -0.44, "mean_tensile_stress_in_plane_GPa": 0.8, "mean_bond_lengths_A": {"Ge–Ge": 2.449, "Si–Ge": 2.41, "Si–Si": 2.374}, "band_gap_eV": {"HSE06": 0.88, "HSE06 with spin–orbit coupling": 0.811}, "HSE06_valleys_above_conduction_edge_eV": {"L": [0.02, 0.0, 0.01, 0.01], "Δ": [0.16, 0.15, 0.05], "X": [0.3, 0.26, 0.2], "Γ": [0.28]}, "splitting_of_top_two_valence_bands_from_its_parents_under_this_strain_eV": 0.045, "small_cells_own_highest_level_above_the_valence_edge_eV": 0.003, "structure_before_relaxing": {"cell_A": [[7.99, 0.0, 0.0], [0.0, 7.99, 0.0], [0.0, 0.0, 11.195]], "symbols": ["Si", "Si", "Ge", "Ge", "Ge", "Ge", "Ge", "Ge", "Ge", "Ge", "Ge", "Ge", "Ge", "Ge", "Ge", "Ge", "Ge", "Ge", "Ge", "Si", "Ge", "Ge", "Ge", "Si", "Ge", "Ge", "Ge", "Ge", "Ge", "Ge", "Ge", "Ge"], "positions_A": [[0.0, 0.0, 0.7], [1.998, 0.0, 2.099], [1.998, 1.998, 3.499], [0.0, 1.998, 4.898], [0.0, 0.0, 6.297], [1.998, 0.0, 7.697], [1.998, 1.998, 9.096], [0.0, 1.998, 10.496], [0.0, 3.995, 0.7], [1.998, 3.995, 2.099], [1.998, 5.993, 3.499], [0.0, 5.993, 4.898], [0.0, 3.995, 6.297], [1.998, 3.995, 7.697], [1.998, 5.993, 9.096], [0.0, 5.993, 10.496], [3.995, 0.0, 0.7], [5.993, 0.0, 2.099], [5.993, 1.998, 3.499], [3.995, 1.998, 4.898], [3.995, 0.0, 6.297], [5.993, 0.0, 7.697], [5.993, 1.998, 9.096], [3.995, 1.998, 10.496], [3.995, 3.995, 0.7], [5.993, 3.995, 2.099], [5.993, 5.993, 3.499], [3.995, 5.993, 4.898], [3.995, 3.995, 6.297], [5.993, 3.995, 7.697], [5.993, 5.993, 9.096], [3.995, 5.993, 10.496]]}, "structure_after_relaxing": {"cell_A": [[7.99, 0.0, 0.0], [0.0, 7.99, 0.0], [0.0, 0.0, 11.196]], "symbols": ["Si", "Si", "Ge", "Ge", "Ge", "Ge", "Ge", "Ge", "Ge", "Ge", "Ge", "Ge", "Ge", "Ge", "Ge", "Ge", "Ge", "Ge", "Ge", "Si", "Ge", "Ge", "Ge", "Si", "Ge", "Ge", "Ge", "Ge", "Ge", "Ge", "Ge", "Ge"], "positions_A": [[0.027, 0.006, 0.728], [1.979, 0.009, 2.077], [2.021, 1.966, 3.492], [0.004, 1.994, 4.892], [-0.0, 0.005, 6.305], [2.007, 0.009, 7.698], [2.022, 1.993, 9.127], [0.005, 1.966, 10.526], [0.0, 3.99, 0.707], [2.006, 3.987, 2.099], [1.997, 6.024, 3.462], [0.004, 5.997, 4.892], [0.004, 3.99, 6.299], [2.002, 3.986, 7.704], [1.999, 5.996, 9.097], [0.006, 6.024, 10.526], [3.968, 0.027, 0.7], [6.013, 0.009, 2.076], [5.969, 1.992, 3.516], [3.99, 1.989, 4.885], [3.995, 0.028, 6.274], [5.983, 0.009, 7.698], [5.97, 1.988, 9.133], [3.992, 1.992, 10.504], [3.994, 3.968, 0.676], [5.984, 3.986, 2.1], [5.992, 5.998, 3.486], [3.99, 6.002, 4.884], [3.99, 3.968, 6.268], [5.987, 3.986, 7.704], [5.993, 6.001, 9.103], [3.992, 5.998, 10.503]]}}, "second_layer": {"material": "Si", "cell": "four atoms", "unstrained_a_by_Vegards_law_A": 5.432, "mean_strain_in_plane_percent": 4.01, "strain_along_growth_axis_percent": -3.08, "mean_tensile_stress_in_plane_GPa": 6.6, "mean_bond_lengths_A": {"Si–Si": 2.392}, "band_gap_eV": {"HSE06": 0.469, "HSE06 with spin–orbit coupling": 0.469}, "HSE06_valleys_above_conduction_edge_eV": {"Δ": [0.65, 0.65, -0.0], "X": [0.78, 0.78, 0.22], "L": [1.11, 1.11, 1.11, 1.11], "Γ": [2.34]}, "r2SCAN_splitting_of_top_two_valence_bands_eV": 0.465, "structure_before_relaxing": {"cell_A": [[3.995, 0.0, 0.0], [0.0, 3.995, 0.0], [0.0, 0.0, 5.235]], "symbols": ["Si", "Si", "Si", "Si"], "positions_A": [[0.0, 0.0, 0.654], [1.998, 0.0, 1.963], [1.998, 1.998, 3.272], [0.0, 1.998, 4.58]]}, "structure_after_relaxing": {"cell_A": [[3.995, 0.0, 0.0], [0.0, 3.995, 0.0], [0.0, 0.0, 5.265]], "symbols": ["Si", "Si", "Si", "Si"], "positions_A": [[-0.0, 0.0, 0.658], [1.998, -0.0, 1.974], [1.998, 1.998, 3.29], [0.0, 1.998, 4.607]]}}, "superlattice_before_relaxing": {"cell_A": [[7.99, 0.0, 0.0], [0.0, 7.99, 0.0], [0.0, 0.0, 32.589]], "symbols": ["Si", "Si", "Ge", "Ge", "Ge", "Ge", "Ge", "Ge", "Ge", "Ge", "Ge", "Ge", "Ge", "Ge", "Ge", "Ge", "Ge", "Ge", "Ge", "Si", "Ge", "Ge", "Ge", "Si", "Ge", "Ge", "Ge", "Ge", "Ge", "Ge", "Ge", "Ge", "Si", "Si", "Ge", "Ge", "Ge", "Ge", "Ge", "Ge", "Ge", "Ge", "Ge", "Si", "Ge", "Ge", "Ge", "Ge", "Si", "Si", "Si", "Si", "Si", "Si", "Si", "Si", "Si", "Si", "Si", "Si", "Si", "Si", "Si", "Si", "Si", "Si", "Si", "Si", "Si", "Si", "Si", "Si", "Si", "Si", "Si", "Si", "Si", "Si", "Si", "Si", "Si", "Si", "Si", "Si", "Si", "Si", "Si", "Si", "Si", "Si", "Si", "Si", "Si", "Si", "Si", "Si"], "positions_A": [[0.027, 0.006, 0.728], [1.979, 0.009, 2.077], [2.021, 1.966, 3.492], [0.004, 1.994, 4.892], [7.99, 0.005, 6.305], [2.007, 0.009, 7.698], [2.022, 1.993, 9.127], [0.005, 1.966, 10.526], [0.0, 3.99, 0.707], [2.006, 3.987, 2.099], [1.997, 6.024, 3.462], [0.004, 5.997, 4.892], [0.004, 3.99, 6.299], [2.002, 3.986, 7.704], [1.999, 5.996, 9.097], [0.006, 6.024, 10.526], [3.968, 0.027, 0.7], [6.013, 0.009, 2.076], [5.969, 1.992, 3.516], [3.99, 1.989, 4.885], [3.995, 0.028, 6.274], [5.983, 0.009, 7.698], [5.97, 1.988, 9.133], [3.992, 1.992, 10.504], [3.994, 3.968, 0.676], [5.984, 3.986, 2.1], [5.992, 5.998, 3.486], [3.99, 6.002, 4.884], [3.99, 3.968, 6.268], [5.987, 3.986, 7.704], [5.993, 6.001, 9.103], [3.992, 5.998, 10.503], [0.027, 0.006, 11.924], [1.979, 0.009, 13.274], [2.021, 1.966, 14.688], [0.004, 1.994, 16.088], [0.0, 3.99, 11.903], [2.006, 3.987, 13.296], [1.997, 6.024, 14.659], [0.004, 5.997, 16.089], [3.968, 0.027, 11.897], [6.013, 0.009, 13.273], [5.969, 1.992, 14.712], [3.99, 1.989, 16.081], [3.994, 3.968, 11.873], [5.984, 3.986, 13.296], [5.992, 5.998, 14.682], [3.99, 6.002, 16.081], [7.99, 7.99, 17.453], [1.998, 7.99, 18.769], [1.998, 1.998, 20.085], [7.99, 1.998, 21.401], [7.99, 7.99, 22.717], [1.998, 7.99, 24.033], [1.998, 1.998, 25.35], [7.99, 1.998, 26.666], [7.99, 7.99, 27.982], [1.998, 7.99, 29.298], [1.998, 1.998, 30.614], [7.99, 1.998, 31.93], [7.99, 3.995, 17.453], [1.998, 3.995, 18.769], [1.998, 5.993, 20.085], [7.99, 5.993, 21.401], [7.99, 3.995, 22.717], [1.998, 3.995, 24.033], [1.998, 5.993, 25.35], [7.99, 5.993, 26.666], [7.99, 3.995, 27.982], [1.998, 3.995, 29.298], [1.998, 5.993, 30.614], [7.99, 5.993, 31.93], [3.995, 7.99, 17.453], [5.993, 7.99, 18.769], [5.993, 1.998, 20.085], [3.995, 1.998, 21.401], [3.995, 7.99, 22.717], [5.993, 7.99, 24.033], [5.993, 1.998, 25.35], [3.995, 1.998, 26.666], [3.995, 7.99, 27.982], [5.993, 7.99, 29.298], [5.993, 1.998, 30.614], [3.995, 1.998, 31.93], [3.995, 3.995, 17.453], [5.993, 3.995, 18.769], [5.993, 5.993, 20.085], [3.995, 5.993, 21.401], [3.995, 3.995, 22.717], [5.993, 3.995, 24.033], [5.993, 5.993, 25.35], [3.995, 5.993, 26.666], [3.995, 3.995, 27.982], [5.993, 3.995, 29.298], [5.993, 5.993, 30.614], [3.995, 5.993, 31.93]]}, "superlattice_after_relaxing": {"cell_A": [[7.99, 0.0, 0.0], [0.0, 7.99, 0.0], [0.0, 0.0, 32.589]], "symbols": ["Si", "Si", "Ge", "Ge", "Ge", "Ge", "Ge", "Ge", "Ge", "Ge", "Ge", "Ge", "Ge", "Ge", "Ge", "Ge", "Ge", "Ge", "Ge", "Si", "Ge", "Ge", "Ge", "Si", "Ge", "Ge", "Ge", "Ge", "Ge", "Ge", "Ge", "Ge", "Si", "Si", "Ge", "Ge", "Ge", "Ge", "Ge", "Ge", "Ge", "Ge", "Ge", "Si", "Ge", "Ge", "Ge", "Ge", "Si", "Si", "Si", "Si", "Si", "Si", "Si", "Si", "Si", "Si", "Si", "Si", "Si", "Si", "Si", "Si", "Si", "Si", "Si", "Si", "Si", "Si", "Si", "Si", "Si", "Si", "Si", "Si", "Si", "Si", "Si", "Si", "Si", "Si", "Si", "Si", "Si", "Si", "Si", "Si", "Si", "Si", "Si", "Si", "Si", "Si", "Si", "Si"], "positions_A": [[0.028, 0.006, 0.701], [1.976, 0.005, 2.066], [2.021, 1.966, 3.477], [0.004, 1.994, 4.882], [7.99, 0.008, 6.304], [2.008, 0.011, 7.698], [2.023, 1.994, 9.133], [0.005, 1.967, 10.535], [0.001, 3.988, 0.675], [2.002, 3.99, 2.085], [1.99, 6.024, 3.457], [0.004, 5.996, 4.895], [0.004, 3.987, 6.299], [2.003, 3.985, 7.704], [2.0, 5.997, 9.099], [0.006, 6.024, 10.533], [3.966, -0.0, 0.69], [6.016, 0.005, 2.064], [5.968, 1.992, 3.5], [3.99, 1.99, 4.874], [3.995, 0.029, 6.268], [5.982, 0.011, 7.699], [5.969, 1.989, 9.139], [3.992, 1.993, 10.512], [3.994, 3.996, 0.662], [5.988, 3.99, 2.084], [5.998, 5.997, 3.479], [3.99, 6.001, 4.875], [3.99, 3.967, 6.263], [5.986, 3.985, 7.705], [5.993, 6.002, 9.106], [3.992, 5.998, 10.51], [0.027, 0.006, 11.934], [1.979, 0.01, 13.286], [2.02, 1.963, 14.706], [0.006, 1.992, 16.119], [0.001, 3.991, 11.916], [2.007, 3.986, 13.312], [1.999, 6.027, 14.672], [0.005, 5.998, 16.106], [3.968, 0.029, 11.907], [6.013, 0.01, 13.286], [5.97, 1.99, 14.732], [3.989, 1.986, 16.107], [3.995, 3.967, 11.885], [5.984, 3.985, 13.314], [5.99, 6.0, 14.697], [3.989, 6.005, 16.106], [7.991, 7.989, 17.476], [2.001, 7.994, 18.776], [1.997, 1.999, 20.091], [7.989, 2.0, 21.403], [7.989, 7.988, 22.714], [1.998, 7.99, 24.032], [1.998, 1.999, 25.347], [7.989, 1.999, 26.661], [7.99, 7.99, 27.971], [1.996, 7.99, 29.284], [1.993, 1.992, 30.603], [7.996, 1.966, 31.93], [7.997, 3.997, 17.464], [2.003, 3.991, 18.769], [2.004, 5.991, 20.083], [7.989, 5.991, 21.392], [7.99, 3.997, 22.716], [1.997, 3.996, 24.031], [1.998, 5.991, 25.348], [7.989, 5.991, 26.66], [7.988, 3.995, 27.978], [1.991, 3.996, 29.296], [1.991, 5.998, 30.607], [7.996, 6.024, 31.942], [3.994, 8.017, 17.456], [5.989, 7.994, 18.774], [5.992, 2.001, 20.087], [3.996, 1.999, 21.404], [3.996, 7.99, 22.717], [5.992, 7.99, 24.032], [5.992, 1.999, 25.346], [3.996, 2.0, 26.665], [3.996, 7.99, 27.974], [5.994, 7.99, 29.287], [5.998, 1.986, 30.614], [3.99, 1.991, 31.906], [3.988, 3.969, 17.433], [5.987, 3.991, 18.757], [5.986, 5.989, 20.079], [3.996, 5.991, 21.404], [3.995, 3.995, 22.718], [5.993, 3.996, 24.031], [5.992, 5.992, 25.347], [3.996, 5.99, 26.665], [3.998, 3.996, 27.99], [6.0, 3.996, 29.309], [6.0, 6.005, 30.617], [3.991, 6.0, 31.906]]}, "run_times": ["r²SCAN+rVV10 relaxation of a strained layer in VASP, 2 runs (4 to 32 atoms): 81 to 2,855 s each on 16 vCPUs (AMD EPYC).", "r²SCAN and HSE06 levels of a strained layer in VASP, 2 runs (4 to 32 atoms): 28 to 2,875 s each on 16 vCPUs (Intel Xeon).", "r²SCAN levels of a strained layer, without and with spin–orbit coupling, in VASP, 2 runs (4 to 32 atoms): 25 to 1,205 s each on 16 vCPUs (AMD EPYC).", "r²SCAN relaxation of the superlattice in VASP (96 atoms): 1,120 s on 60 vCPUs (AMD EPYC)."]}